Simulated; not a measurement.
{"formula": "Tb2MgGe2", "space_group": "P4/mbm", "property": "surface energy and work function", "of": {"face": "(1 1 0)", "termination": "half a plane of Mg, with Tb at 0.74 Å beneath it as cut"}, "method": {"name": "r²SCAN on a slab", "program": "our DFT code", "known_error": "In our r²SCAN tests, work functions were 0.2 eV too low on average and up to 0.7 (37 faces of 16 crystals), and five elements' mean surface energies within 21% of measurement; compounds' are untested."}, "notes": ["The surface stress is rough: in our test on one face of a metal, it went from 0.8 to 1.9 N/m with the mesh and the thickness.", "The cut leaves half of one plane on each side, and a face that ends in a whole plane can have very different values.", "The cut breaks 18.3 Tb–Mg (3.42 Å), 9.2 Mg–Ge (2.89 Å) and 9.2 Tb–Ge (2.95 Å) bonds per nm², for the two new faces together.", "The slab is bare and stoichiometric. A learned potential (PET-OMat) chose its cut and starting positions, from which r²SCAN relaxed it. A reconstruction may have been missed, and no other thickness was tried.", "The remaining notes are on the crystal's structure and ground state.", "Tb is calculated as trivalent, with its 4f electrons held in the core, so their moment and levels are left out. Its PAW file is pslibrary's, regenerated with an added f projector that was set by agreement with VASP."], "structure": {"cell": {"a": 7.272, "c": 4.245}, "sites": [["Tb", "4g", 0.178, 0.678, 0], ["Mg", "2b", 0, 0, 0.5], ["Ge", "4h", 0.3778, 0.8778, 0.5]], "relaxed_in": "r²SCAN", "starting_structure": "a calculated one from the Materials Project", "slab": {"atoms": 30, "thickness_A": 15.4, "surface_cell": {"a": 4.25, "b": 10.28, "gamma": 90.0}}}, "values": {"surface_energy_J_per_m2": 1.41, "work_function_eV": 3.36, "tensile_surface_stress_averaged_over_directions_N_per_m": 0.9, "outer_atoms_move_out_from_slab_middle_A": {"Mg": -0.1}}, "ground_state": {"method": "r²SCAN", "program": "our DFT code", "energy_above_hull_meV_per_atom": 0, "magnetic_order_without_4f_moments": "none"}, "notes_on_the_results": {"notes": ["Another cut of this face gives 1.47 J/m², as the mean of its two sides."]}, "run_times": {"this_property": ["The learned potential PET-OMat, first guess at the structure, which DFT may not use (10 atoms): 10 s on 4 vCPUs (AMD EPYC).", "The learned potential PET-OMat, screening and relaxations of candidate slabs, 4 runs (at most 112 atoms): from 32 s (1 face) to 2.0 min (12 faces) on 16 vCPUs (AMD EPYC), summing to 3.9 min.", "Our DFT code, r²SCAN relaxation in a fixed cell, 2 runs (cell with vacuum): 2.5 min (20 atoms, 45 k-points, 5 steps) and 3.6 min (30 atoms, 36 k-points, 4 steps) on 4 vCPUs (Intel Xeon 6975P-C).", "Our DFT code, r²SCAN relaxation in a fixed cell (40 atoms, 27 k-points, cell with vacuum, 5 steps): 5 s on one H100 GPU.", "Our DFT code, r²SCAN single point, 3 runs: from 9 s (10 atoms, 936 k-points) to 1.7 min (30 atoms, 78 k-points, cell with vacuum) on 16 vCPUs (AMD EPYC), summing to 2.6 min.", "Our DFT code, r²SCAN single point (40 atoms, 52 k-points, cell with vacuum): 5 s on one H100 GPU.", "Our DFT code, r²SCAN single point, 2 runs: 47 s (10 atoms, 1,014 k-points) and 2.1 min (20 atoms, 468 k-points) on 4 vCPUs.", "Our DFT code, r²SCAN relaxation in a fixed cell, 2 runs (30 atoms, cell with vacuum): 34 s (25 k-points, 6 steps) and 61 s (36 k-points, 5 steps) on 16 vCPUs (AMD EPYC).", "Our DFT code, r²SCAN single point, 3 runs: from 13 s (10 atoms, 1,024 k-points) to 45 s (30 atoms, 64 k-points, cell with vacuum) on 16 vCPUs (AMD EPYC), summing to 1.7 min.", "Together these used 3.2 vCPU-hours and 9 s of an H100.", "These runs were for 5 cuts of its faces together."]}}